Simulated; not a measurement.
{"step": "MoI2* + H* → MoI* + HI*", "face": "Mo(111)", "about": "Part of a network of reactions for the thermal atomic layer deposition of Mo on itself. The slab was cut from the crystal at rev-vdW-DF2's lattice (a = 3.149 Å), and is 9.7 Å thick, with its lowest 50% of atoms held. In rev-vdW-DF2 its surface energy is 8% above that of the lowest face that was tried, (110). In rev-vdW-DF2's tests of this slab with Cl, CO and an adatom, a finer k-mesh than the energies' moved an energy of adsorption by up to 0.03 eV (1.5%), a wider cell (where the site was the same) by 0.010 eV (0.6%), and more held layers by 0.06 eV (3.7%), where the percentages are of those energies' mean size.", "method": "Plane-wave PAW DFT in our DFT code. rev-vdW-DF2 made the structures and vibrations, from starts that learned potentials proposed, and r²SCAN+rVV10, optB88-vdW and RPBE are single points on those structures. optB88-vdW is close kin to rev-vdW-DF2, so their agreement shows little, and RPBE has no dispersion, so it binds large fragments too weakly. A star marks what is adsorbed. Each fragment is alone in its cell on a clean face, where a film that grows is crowded and rough. Energies are electronic, with no zero-point energy unless they say so. The slab is Mo84, with its lowest 42 atoms held, in a cell of 1.20 nm² by 27.5 Å, with a dipole correction. Its k-mesh is 2×2 shifted for structures and 3×3 shifted for energies, which are extrapolated from a Gaussian smearing of 0.2 eV. Each energy had a search for lower electronic states. rev-vdW-DF2's also tested for a magnet, and the other methods have spin only where it found one. Wavenumbers are with the slab held still, so by the reduced mass the stretch of a bond to one of its atoms is too low, by up to about half where that atom is much the lighter. Reactants and products are each at their lowest found, and apart, from runs that aren't among those timed here. Atoms count as bonded within 1.22 times the sum of their covalent radii plus 0.1 Å, and hollows of different stacking aren't told apart.", "search": "The learned potential PET-MAD began 54 scans and 120 guesses with the bonds half made, and refined the lowest, which it also tried at 72 other places. Another learned potential climbed from 32 copies of the lowest tops. DFT tried 2 of the lowest paths, and a lower one may exist. Moves between sites and conformers are taken to be faster than the step. One calculator jumped between all these structures, which is the likely cause of any warning on its trajectory's energy. This is a second and harder search, whose top is given in place of the first one's.", "known_errors": ["Against 15 barriers of small molecules on Ru, Rh, Ir and NiAl, derived from measurements (three are those of functionals that match molecular beams, one of them RPBE), the mean absolute error was 0.41 eV (46% of the mean size) in rev-vdW-DF2, 0.50 (55%) in r²SCAN+rVV10, 0.35 (39%) in optB88-vdW and 0.16 (18%) in RPBE. On average rev-vdW-DF2 put the 7 from the gas 0.56 eV (77%) too low, the 5 splittings on the surface 0.29 eV (31%) too low and the 3 recombinations 0.28 eV (22%) too high. In rev-vdW-DF2, 29 differences between them of over 0.2 eV (0.87 on average) were 58% off, and 86% had the right sign. So rev-vdW-DF2 missed our pass mark (0.2 eV and 25%, with differences under 50% off and 85% right in sign). RPBE met it. Trends between faces are barely tested. No measured case had a halogen, a precursor or a large ligand, or was on Mo or a silicide.", "In all 26 whole reactions that were checked against tabulated enthalpies (of metal halides, carbonyls and RuO₄), all four methods put the way from the gaseous precursor to the film too far uphill, by a mean 1.6 to 1.9 eV a molecule (47% to 57% of the mean size). Their spread doesn't show this error, and how it's shared among the steps is unknown.", "A random 162 steps were searched again on PET-MAD alone, about three times as hard and from another seed. In rev-vdW-DF2 its top was over 0.1 eV lower (about 14% of a typical barrier) in 24, and that much higher in 11. Only 10 of the lower ones were converged saddles that lead to the products, and those were at most 0.5 eV lower.", "As a test of the program alone, VASP made r²SCAN+rVV10 single points on the same structures for 1099 steps of smaller fragments without spin. Its barriers differed from our DFT code's by a mean 0.004 eV (0.6% of their mean size), and by at most 0.03."], "outcome": "The top is a saddle that was converged on DFT's forces, with a negative curvature along its mode. DFT relaxations from its two sides gave the structures before and after it. Those could stop at 0.05 eV/Å, so either may be a shelf and no true minimum.", "top_above_the_reactants_eV": {"rev-vdW-DF2": 2.49, "r²SCAN+rVV10": 2.78, "optB88-vdW": 2.52, "RPBE": 2.55, "range": "0.29 eV, 11% of their mean size (0.29 eV without RPBE)"}, "reaction_energy_eV": {"rev-vdW-DF2": 2.41, "r²SCAN+rVV10": 2.65, "optB88-vdW": 2.43, "RPBE": 2.39, "range": "0.26 eV, 11% of their mean size (0.24 eV without RPBE)", "signs": "agree"}, "rates": {"about": "By transition-state theory, at kT/h over the highest in free energy of the top and the two sides, with no tunnelling, diffusion or count of equivalent paths. Where two fragments meet, a constant is per site, and is to be multiplied by both coverages. The adsorbate's atoms vibrate harmonically on a rigid slab, with imaginary modes and those under 50 cm⁻¹ raised to that, which understates the entropy of what is loosely bound.", "°C": [200, 300, 400], "forward": {"rev-vdW-DF2_zero_point_change_to_the_top_eV": -0.06, "rev-vdW-DF2_prefactor_over_the_top_at_300_°C_per_s": "9.4e+12", "log10_rate_constant_per_s": {"rev-vdW-DF2": [-12.9, -8.4, -5.2], "r²SCAN+rVV10": [-16.0, -10.9, -7.3], "optB88-vdW": [-13.3, -8.7, -5.4], "RPBE": [-13.6, -8.9, -5.6], "range": [3.1, 2.5, 2.1], "range_without_RPBE": [3.1, 2.5, 2.1]}}, "backward": {"rev-vdW-DF2_zero_point_change_to_the_top_eV": -0.04, "rev-vdW-DF2_prefactor_over_the_top_at_300_°C_per_s": "5.7e+12", "log10_rate_constant_per_s": {"rev-vdW-DF2": [12.2, 12.4, 12.4], "r²SCAN+rVV10": [11.8, 12.0, 12.1], "optB88-vdW": [12.1, 12.2, 12.3], "RPBE": [11.4, 11.7, 11.9], "range": [0.8, 0.7, 0.5], "range_without_RPBE": [0.4, 0.4, 0.3]}}}, "in_rev-vdW-DF2": {"apart": {"MoI2*": "Mo to 7 Mo; I to 3 Mo (×2)", "H*": "H to 2 Mo", "MoI*": "Mo to 7 Mo; I to 3 Mo", "HI*": "I to 3 Mo"}, "along_the_path": {"before": {"eV_against_the_top_on_the_structures_mesh": -2.53, "parting_Mo1–I3_Å": 3.15, "forming_I3–H4_Å": 3.41, "bonded": "Mo to 7 Mo; I to 3 Mo (×2); H to 1 Mo"}, "top": {"eV_against_the_top_on_the_structures_mesh": 0.0, "parting_Mo1–I3_Å": 3.87, "forming_I3–H4_Å": 1.79, "bonded": "Mo to 7 Mo; I to 3 Mo (×2)"}, "after": {"eV_against_the_top_on_the_structures_mesh": -0.01, "parting_Mo1–I3_Å": 4.06, "forming_I3–H4_Å": 1.76, "bonded": "Mo to 7 Mo; I to 3 Mo (×2)"}}, "at_the_top": {"bonds_to_the_slab_Å": {"Mo1–Mo(s)": [2.42, 2.68, 2.69, 2.76, 2.98, 3.02, 3.02], "I2–Mo(s)": [2.89, 2.96, 3.33], "I3–Mo(s)": [2.89, 2.94, 3.03]}, "own_bonds_Å": {"Mo1–I2": 2.98, "I3–H4": 1.79}, "bader_charge_e": -0.67, "bader_charges_e": {"Mo1": -0.02, "I2": -0.45, "I3": -0.05, "H4": -0.15}, "work_function_eV": {"clean": 4.27, "with_it": 4.08}, "d_band_centre_of_the_bonded_atoms_when_clean_eV": -0.15, "largest_move_of_a_slab_atom_Å": 0.12, "wavenumbers_cm-1": "272i 40 46 48 73 83 100 126 140 207 354 1220", "structure_Å": "Mo1 0.00 0.00 0.86; I2 1.27 2.37 2.14; I3 2.48 -2.79 1.88; H4 1.11 -2.24 2.90; Mo(s) 0.02 -0.02 -1.56; Mo(s) 0.85 -2.48 -0.65; Mo(s) 1.73 1.94 -0.68; Mo(s) -2.51 0.47 -0.68; Mo(s) -1.66 -1.96 0.08; Mo(s) 2.59 -0.54 0.08; Mo(s) -0.87 2.42 0.10; Mo(s) 3.39 3.86 0.05; Mo(s) 1.68 -4.93 0.04"}}, "run_times": ["a search for a fragment's poses with the learned potential PET-MAD (87 atoms): 1,104 s on 16 vCPUs (AMD EPYC).", "a search for a step's saddles with the learned potential PET-MAD (88 atoms): 2,057 s on 16 vCPUs (AMD EPYC).", "rev-vdW-DF2 search for a saddle and its ends in our DFT code, with the learned potential PET-MAD choosing the steps (88 atoms): 869 s on 16 vCPUs (AMD EPYC).", "rev-vdW-DF2 relaxation of a slab in our DFT code (84 atoms): 71 s on 16 vCPUs (Intel Xeon).", "rev-vdW-DF2 single point on a slab in our DFT code, with a search for lower electronic states, 3 runs (84 to 88 atoms): 73 to 595 s each on 16 vCPUs (AMD EPYC, Intel Xeon).", "r²SCAN+rVV10 single point on a slab in our DFT code, with a search for lower electronic states, 2 runs (84 to 88 atoms): 220 to 546 s each on 16 vCPUs (AMD EPYC, Intel Xeon).", "optB88-vdW single point on a slab in our DFT code, with a search for lower electronic states, 2 runs (84 to 88 atoms): 70 to 116 s each on 16 vCPUs (AMD EPYC, Intel Xeon).", "RPBE single point on a slab in our DFT code, with a search for lower electronic states, 2 runs (84 to 88 atoms): 60 to 80 s each on 16 vCPUs (AMD EPYC).", "searches for saddles and their ends with a learned potential, and not DFT (88 atoms): 32 s on one shared H100.", "rev-vdW-DF2 force constants of an adsorbate by finite differences in our DFT code (88 atoms): 1,467 s on 16 vCPUs (Intel Xeon)."]}